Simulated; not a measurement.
{"formula": "Sr3Ag7Ga2", "space_group": "R-3m", "property": "relaxed structure and formation energy", "method": {"name": "r²SCAN", "program": "dft", "known_error": "On alloys and other crystals with few anions or none in our tests, it missed measured formation enthalpies by 0.05 eV per atom and volumes by 1.5% on average. Its competing phases and elements may have used any of our builds. Put on one zero, their energies agreed within 0.13 meV per atom in nine of ten, but about one magnetic run in fifty ended in another state."}, "notes": ["A learned potential took the relaxation's first steps, and DFT finished it. No distortion of lower symmetry was looked for, except any that an order of spins or orbitals brings, so the crystal may be unstable against one.", "The hull is built from a list of measured and predicted phases of these elements, in the same method. Most of those were relaxed by a learned potential and then loosely by DFT, which in a few left the potential's cell as it was.", "In our tests the cohesive energies of 22 transition metals missed by 0.4 eV per atom on average, and a compound carries its elements' errors in proportion.", "The states at the Fermi level are averaged over about 0.1 eV.", "A label such as Sr1 counts that element's sites, in the structure's order.", "The formation energy is relative to fcc Sr (ferromagnetic in r²SCAN, unlike the real metal; the moments lower that metal by about 8 meV per Sr atom), fcc Ag and α-Ga.", "Our list of phases has no other structure of this formula, so none was compared."], "structure": {"cell": {"a": 5.851, "c": 27.174}, "sites": [["Sr", "3a", 0, 0, 0], ["Sr", "6c", 0, 0, 0.143], ["Ag", "3b", 0, 0, 0.5], ["Ag", "18h", 0.1658, 0.8342, 0.4125], ["Ga", "6c", 0, 0, 0.3314]], "relaxed_in": "r²SCAN", "before_relaxation": {"source": "a calculated one from the Alexandria database", "space_group": "R-3m", "cell": {"a": 5.904, "c": 27.574}, "sites": [["Sr", "3a", 0, 0, 0], ["Sr", "6c", 0, 0, 0.1427], ["Ag", "3b", 0, 0, 0.5], ["Ag", "18h", 0.1662, 0.8338, 0.4131], ["Ga", "6c", 0, 0, 0.3313]]}}, "values": {"formation_energy_eV_per_atom": -0.22, "energy_above_hull_meV_per_atom": 93, "cohesive_energy_eV_per_atom": 2.82, "band_gap_eV": 0.0, "states_at_fermi_level_per_eV_per_atom": 0.53, "unenhanced_sommerfeld_coefficient_mJ_per_K2_per_mol_of_atoms": 1.26, "density_g_per_cm3": 7.16, "volume_Å3_per_atom": 22.38, "magnetic_order": "none", "dimensions_of_bonding": 3, "is_polar": false, "nearest_neighbours_Å": {"Ag–Ga": 2.7, "Ag–Ag": 2.91, "Sr–Ga": 3.38, "Sr–Ag": 3.4}, "neighbours": {"Sr1": "6 Ga at 3.38 Å, 12 Ag at 3.63 Å and 2 Sr at 3.89 Å", "Sr2": "12 Ag (6 at 3.40, 3 at 3.44 and 3 at 3.46 Å) and 4 Sr (3 at 3.61 and 1 at 3.89 Å)", "Ag1": "6 Ag at 2.91 Å and 6 Sr at 3.44 Å [icosahedron]", "Ag2": "2 Ga at 2.70 and 2.77 Å, 5 Ag (3 at 2.91 and 2 at 2.94 Å) and 5 Sr (2 at 3.40, 1 at 3.46 and 2 at 3.63 Å) [icosahedron]", "Ga": "6 Ag (3 at 2.70 and 3 at 2.77 Å), 3 Sr at 3.38 Å and 3 Ga at 3.38 Å"}, "lowest_mixture_of_other_formulas": [{"formula": "SrAg5", "space_group": "P6/mmm", "share_of_atoms": 0.5, "formation_energy_eV_per_atom": -0.181, "structure_is_from": "the Materials Project"}, {"formula": "SrAg2", "space_group": "Imma", "share_of_atoms": 0.25, "formation_energy_eV_per_atom": -0.287, "structure_is_from": "the Materials Project"}, {"formula": "SrGa2", "space_group": "P6/mmm", "share_of_atoms": 0.25, "formation_energy_eV_per_atom": -0.602, "structure_is_from": "the Materials Project"}], "energy_above_that_mixture_meV_per_atom": 93}, "notes_on_the_results": {"notes": ["No lower state came from starting with parallel or opposed spins."]}, "run_times": {"relaxation_and_ground_state": ["The learned potential PET-MAD, first guess at the structure, which DFT may not use (12 atoms): 10 s on 4 vCPUs (AMD EPYC).", "r²SCAN single point, 9 runs (12 atoms): from 14 s (200 k-points, light settings) to 59 s (196 k-points, spin-polarised, light settings) on 4 vCPUs (Intel Xeon), summing to 4.7 min.", "r²SCAN single point, 3 runs (24 atoms, spin-polarised, light settings): from 12 s (98 k-points) to 47 s (100 k-points) on 16 vCPUs, summing to 1.7 min.", "r²SCAN relaxation, 2 runs (12 atoms): 8 s (392 k-points, 4 steps) and 9 s (196 k-points, 5 steps) on 16 vCPUs (AMD EPYC).", "r²SCAN single point with band energies (12 atoms, 196 k-points, bands at 98 k-points): 16 s on 16 vCPUs (Intel Xeon).", "Together these used 55 vCPU-minutes."]}}